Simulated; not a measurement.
{"formula": "Ba3Fe2HfO9", "space_group": "P-3m1", "property": "magnetocrystalline anisotropy and orbital moments", "method": {"name": "r²SCAN with spin–orbit coupling, by second variation with a local stand-in for r²SCAN's exchange–correlation kernel in the spins' response", "program": "dft", "known_error": "On 20 ferromagnetic metals in our tests, given their measured structures and orders, it had the measured easy direction for 15 and the anisotropy constant within a factor of two for 10, but another order can reverse its sign."}, "notes": ["The finest k-mesh has 1,944 points, with 114 empty bands and a smearing of 0.1 eV.", "An element's sites are numbered as they come in the structure.", "The remaining notes are on the crystal's structure and ground state.", "r²SCAN+U can choose the wrong magnetic order, or give one to a crystal that really has none."], "caution": "The crystal's structure or ground state is in some doubt; see the notes after the results.", "values": {"anisotropy_constant_MJ_per_m3": null}, "structure": {"cell": {"a": 5.7, "c": 6.978}, "sites": [["Ba", "1a", 0, 0, 0], ["Ba", "2d", "1/3", "2/3", 0.3255], ["Fe", "2d", "1/3", "2/3", 0.8343], ["Hf", "1b", 0, 0, 0.5], ["O", "3e", 0.5, 0, 0], ["O", "6i", 0.1711, 0.8289, 0.673]], "relaxed_in": "r²SCAN+U (U = 2.5 eV on Fe)", "starting_structure": "a calculated one from the Alexandria database"}, "ground_state": {"method": "r²SCAN+U", "program": "dft", "energy_above_hull_meV_per_atom": 46, "magnetic_order": "ferromagnetic"}, "notes_on_the_results": {"notes": ["None of the figures below is given as a value, since it is an oxide or a halide that comes out as a metal, which is often false and then spoils the anisotropy.", "Spin–orbit coupling is added to the collinear state by second variation. In r²SCAN the spin moments within atomic spheres are Fe 3.32, O1 0.05, O2 0.10 μB. This calculation leaves out the U, so its moments and gap differ from the ground state's. The net spin moment gives μ₀M = 0.47 T.", "The spins come out lying in the plane at right angles to c. Along c they cost 0.0396 meV per magnetic atom more, so K = −0.065 MJ/m³, to within about 0.006 from the k-points and their smearing.", "Orbital moments within atomic spheres, in second variation, with the spins along c and then along a, and positive where parallel to the atom's spin: Fe 0.009 and 0.009; Hf −0.003 and −0.003; O1 0.002 and 0.002 μB.", "The remaining notes are on the crystal's structure and ground state.", "The Fe ions lie on a symmetry axis and, by a rough count from the net moment, may have their d level partly filled, and no run started from a Jahn–Teller distortion that alternates from ion to ion. So r²SCAN+U could have missed a gap that needs such a distortion, or an order of the orbitals or charges.", "The crystal comes out as a metal with its U, which suits insulators: a U favours moments, and an order of charges or orbitals that would open a gap can be missed."]}, "run_times": {"this_property": ["r²SCAN single point with force-theorem magnetic anisotropy, 2 runs (15 atoms, 243 k-points, spin-polarised): 32 s and 1.7 min (1,944-point k-mesh for the non-self-consistent bands) on 16 vCPUs (AMD EPYC).", "pymatgen, Ewald sums of magnetic dipoles: 1 s on 4 vCPUs (AMD EPYC).", "Together these used 36 vCPU-minutes."]}}